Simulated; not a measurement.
{"formula": "MnCoSi2", "space_group": "P4/mmm", "property": "optical response and colour of a metal", "method": {"name": "r²SCAN", "program": "dft", "known_error": "In our tests on 21 metals, its reflectance near 633 nm missed the measured one by 4 percentage points in the median, but by 19 to 28 in copper, TiN and AuAl₂, and in an earlier test by 38 in VN."}, "notes": ["The spectrum is that of independent particles, without local fields or spin–orbit coupling. The free electrons' damping isn't calculated, but taken as 0.1 eV. The transitions between bands are smeared by 0.1 eV, and their lifetimes, which would smooth peaks and dips, are left out.", "A reflectance is a flat surface's at normal incidence, and the colour is that of its mirror reflection in daylight. They and ε are means over polarisations. The film is free-standing and has that mean ε, and the sunlight is AM1.5G. The sphere is far smaller than the wavelength, and a value for a range is a mean over photon energy. The dip is the lowest clear local minimum from 390 to 750 nm, and its place is only rough.", "These are the figures of the magnetic order that is given, and can change much with that order. The plasma energy and colour can be far off if the moments are false.", "The lowest plasmon is taken as the first energy at which ε₁ rises through zero with an ε₂ under 2, or under 5 if that zero is sharp. The strongest peak of energy loss can lie far higher. Over 8 eV ε₁ often grazes zero, so the plasmon can be many eV wide, and another zero could have counted. Its energy hasn't been tested against measurement.", "The remaining notes are on the crystal's structure and ground state.", "r²SCAN puts the magnetic metals Cr, Fe and Co too low in energy beside many of their compounds, so one that has been made can seem unstable, most of all where that element is among its competing phases."], "caution": "The crystal's structure or ground state is in some doubt; see the notes after the results.", "structure": {"cell": {"a": 3.854, "c": 2.788}, "sites": [["Mn", "1a", 0, 0, 0], ["Co", "1c", 0.5, 0.5, 0], ["Si", "2e", 0, 0.5, 0.5]], "relaxed_in": "r²SCAN", "starting_structure": "a calculated one from the Alexandria database"}, "values": {"unscreened_plasma_energy_of_free_electrons_eV": 4.14, "least_unscreened_plasma_energy_over_polarisations_eV": 3.96, "polarisation_of_plasmon_and_onset": "along c", "lowest_plasmon_eV": 23.94, "interband_onset_eV": null, "reflectance_percent": {"450 nm": 39, "550 nm": 45, "633 nm": 51, "650 nm": 51}, "permittivity_at_633_nm": {"ε1": 4.3, "ε2": 20}, "dip_in_reflectance": {"wavelength_nm": 480, "reflectance_percent": 38}, "interband_ε2": {"0.5 eV": 15, "0.75 eV": 12, "1 eV": 19, "1.25 eV": 21, "1.5 eV": 21, "2 eV": 19, "3 eV": 12, "5 eV": 8.0}, "colour_CIELAB": {"L*": 73, "a*": 5, "b*": 8, "C*": 9}, "sunlight_absorbed_by_an_opaque_piece_percent": 51, "daylight_through_a_10_nm_film_percent": 30, "width_of_hyperbolic_range_eV": 0.0, "absorption_of_a_small_sphere_in_water_um2_per_um3": {"400 to 700 nm": 14, "700 to 1350 nm": 4.7}, "mean_interband_ε2_from_800_to_2500_nm": 17}, "ground_state": {"method": "r²SCAN", "program": "dft", "energy_above_hull_meV_per_atom": 99, "magnetic_order": "ferromagnetic", "kind_of_order_is_decided_in_this_method": false}, "notes_on_the_results": {"notes": ["The free electrons' plasma energy is 4.14 eV (4.0 across c and 4.5 along c). The plasmon is given for light polarised along c, where the crystal conducts best. That polarisation's ε₁ first rises through zero at 0.76 eV, but with an ε₂ of 26 that is too damped to count as a plasmon. The lowest zero that is sharp, or has little loss, is the plasmon at 23.94 eV.", "Up to 8 eV, the mean ε₂ of the transitions between bands has a local peak of 21 at 1.4 eV. For light polarised along c, the ε₂ of the transitions between bands is already over 1 at 0.3 eV, the lowest energy that is looked at, so no onset is given. A clear window, in which it stays under 1 just above the plasmon, is looked for only where the plasmon lies under 5 eV.", "At 633 nm, by axis, ε is 7.5 + 23i across c and −1.9 + 13i along c. Depending on the polarisation, it reflects 52% across c and 50% along c, a contrast of 3 points by the unrounded values.", "Between 0.5 and 5 eV, a small sphere of it in water absorbs with its most prominent peak at 4.08 eV, where its cross-section for each volume is 31 μm² per μm³ and ε is 2.1 + 7.9i for the polarisation that absorbs most. The sphere's plasmon needs ε₁ near −3.5 and a small ε₂.", "From 1.12 eV to 2.13 eV, ε₁ is negative for one polarisation and positive for another, and that is the widest of several such stretches. But to count as hyperbolic it has to be larger in size than ε₂ in both, and no such range is 0.05 eV wide. Within that stretch it comes nearest at 1.56 eV, where ε is 13 + 21i across c and −6.3 + 22i along c.", "The remaining notes are on the crystal's structure and ground state.", "Another structure of this formula, one from the Materials Project in space group P2_1, lies 47 meV per atom below the crystal.", "The magnetic order is undecided, since the lowest states are too close to rank with confidence. DFT often gives a metal weak moments that the real one lacks, so this one's may not be real."]}, "run_times": {"this_property": ["r²SCAN single point with independent-particle optics (4 atoms, 4,896 k-points, 2,448-point k-mesh for the optics, 46 bands, k·p interpolation between the k-points, spin-polarised): 84 s on 4 vCPUs (AMD EPYC)."]}}